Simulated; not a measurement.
{"formula": "NbCoRhZn", "space_group": "F-43m", "property": "magnetic moments under pressure", "method": {"name": "r²SCAN, from cells of slightly less and more volume with the shape and atoms relaxed, at 0 K", "program": "dft", "known_error": "In our tests of r²SCAN on three strongly magnetic metals, the net moment's fall with pressure was within 12% of the measured one in two of them, but three times too small in YFe₂, and in 29 crystals whose d ln m/d ln V was 1 or more, another meta-GGA found no magnetic order in half, and typically differed by a factor of two in the rest."}, "notes": ["The remaining notes are on the crystal's structure and ground state.", "r²SCAN puts the magnetic metals Cr, Fe and Co too low in energy beside many of their compounds, so one that has been made can seem unstable, most of all where that element is among its competing phases.", "r²SCAN can give a metal moments that are too large, or that the real one lacks, and can choose the wrong order."], "caution": "The crystal's structure or ground state is in some doubt; see the notes after the results.", "values": {"log_moment_slope_with_log_volume": 1.31, "hydrostatic_bulk_modulus_GPa": 200}, "structure": {"cell": {"a": 6.066}, "sites": [["Nb", "4a", 0, 0, 0], ["Co", "4c", 0.25, 0.25, 0.25], ["Rh", "4d", 0.75, 0.75, 0.75], ["Zn", "4b", 0.5, 0.5, 0.5]], "relaxed_in": "r²SCAN", "starting_structure": "a calculated one from the Alexandria database"}, "ground_state": {"method": "r²SCAN", "program": "dft", "energy_above_hull_meV_per_atom": 25, "magnetic_order": "antiferromagnetic"}, "notes_on_the_results": {"notes": ["With 2% less and more volume (steps of 0.02 in ln V), and the shape and atoms relaxed, in the same magnetic order, the pressure changes by +4.18 and −3.81 GPa, which is a bulk modulus of 200 GPa.", "The integral of the spin density's size, which is 0.50 μB per atom, changes by −2.63% when squeezed and by +2.60% when stretched, so d ln m/d ln V is 1.31.", "The remaining notes are on the crystal's structure and ground state.", "The crystal's relaxation moved far from the starting structure.", "The crystal's relaxation began in space group I-4m2 with 4 atoms in the primitive cell, and ended within 0.03 Å of the higher symmetry of space group F-43m."]}, "run_times": {"this_property": ["r²SCAN relaxation in a fixed cell, 6 runs (8 atoms, 768 k-points, spin-polarised, 1 step): 20 to 25 s each on 16 vCPUs (AMD EPYC), summing to 2.2 min."]}}